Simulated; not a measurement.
{"material": "amorphous Si₀.₆Al₀.₄O₁.₈ on 4H-SiC", "family": "amorphous insulators on GaN and silicon carbide", "design": {"channel": "4H-SiC", "host": "Si", "guest": "Al", "share": 0.4, "nitrogen": 0}, "what": "one periodic stack of amorphous Si₀.₆Al₀.₄O₁.₈ and 4H-SiC(0001), with two interfaces", "formula": "Al16C120H24O84Si144", "method": "Quenched from the melt with the learned potential PET-MAD, and partly relaxed in r²SCAN with the channel's inner planes held. The barriers use this stack's line-up, HSE06 edges for the channel, and dielectric-dependent PBE0 edges for the vibrating glass. The channel is two mirrored halves, whose backs are capped with hydrogen and face each other across a gap.", "check_against_measurements": {"summary": "Barriers for holes were compared with 18 photoemission values from three groups, mostly of simple oxides on GaN. A change of insulator within one group's values was 0.63 eV off, against 1.03 eV for predicting no change, but among the metal oxides alone it was hardly better than predicting no change. Barriers for electrons failed the same check (1.6 eV off, no better than no change), and oxynitrides, the interface's own dipole and the other properties are unchecked.", "properties": {"barrier for holes": {"bar": "missed, with an error in a change of 0.63 eV, where 0.5 was allowed and predicting no change gives 1.03", "least_change_taken_as_resolved": "0.65 eV"}}, "failed": {"barrier for electrons": "an error in a change of 1.63 eV, against a bar of 0.50 and 1.60 for predicting no change"}}, "known_limit": "Against 12 measured cases on GaN and SiC, ten of this method's conduction edges were within about 0.8 eV, as often high as low. MgO's was about 3 eV too low, and that of an oxide of Al and Ti 1.5 eV too high. So a change in the barrier for electrons between insulators was no better than predicting none.", "caveats": ["By our own rule, a cell is partly crystallised if its cations' strongest Bragg peak is over half a perfect crystal's. Glassy ones have 0.15 to 0.4 of it, and some lie between.", "The hybrid's gaps of these glasses can miss those of real films by about 2 eV either way. Silica's is 9.9 eV against a measured 8.9 (Afanas'ev and Stesmans, 2000), and MgO's barriers on GaN are 2.3 eV for holes and 0.1 for electrons, against a measured 1.2 and 2.8 (Supardan and colleagues, 2019)."], "against_photoemission": "This very pair wasn't compared. In the check's SiO₂ on 4H-SiC, the insulator's conduction edge over the channel's valence edge is 0.13 eV above one group's measured value, and the barrier for holes is 0.88 eV above one group's measured value. This design may miss by another amount.", "quench_ps": 13.8, "partly_crystallised": false, "strongest_bragg_peak_of_the_cations": 0.226, "barriers_ev": {"electrons": 1.371, "holes": 4.199}, "r2scan_gap_at_one_k_point_ev": 0.909, "largest_force_left_ev_angstrom": 0.086, "structure_from_learned_potential": {"lattice_angstrom": [[9.228, 5.328, 0.0], [-9.228, 5.328, 0.0], [0.0, 0.0, 46.643]], "sites_fractional": [["Si", 0.0016, 0.4995, 0.5865], ["Si", 0.1667, 0.8342, 0.5884], ["Si", 0.9978, 0.0019, 0.5886], ["Si", 0.164, 0.3324, 0.5881], ["Si", 0.3325, 0.6701, 0.5878], ["Si", 0.3334, 0.1688, 0.5875], ["Si", 0.4995, 0.5, 0.5882], ["Si", 0.6613, 0.8371, 0.5905], ["Si", 0.495, 1.0, 0.5875], ["Si", 0.6654, 0.3344, 0.5874], ["Si", 0.8346, 0.6666, 0.5902], ["Si", 0.8339, 0.1677, 0.5874], ["C", 0.1672, 0.6685, 0.5734], ["C", 0.3304, 0.0017, 0.5742], ["C", 0.1659, 0.1671, 0.5744], ["C", 0.3321, 0.5004, 0.5755], ["C", 0.4983, 0.8344, 0.5739], ["C", 0.4995, 0.3347, 0.5732], ["C", 0.667, 0.6697, 0.5769], ["C", 0.8303, 0.9989, 0.5746], ["C", 0.6663, 0.1675, 0.5749], ["C", 0.8327, 0.5005, 0.5744], ["C", 0.9986, 0.8348, 0.5754], ["C", 0.0001, 0.333, 0.5734], ["Si", 0.1671, 0.6674, 0.5335], ["Si", 0.3324, 1.0, 0.5338], ["Si", 0.1664, 0.1665, 0.5339], ["Si", 0.3329, 0.4998, 0.5342], ["Si", 0.4999, 0.8335, 0.5338], ["Si", 0.4999, 0.3336, 0.5334], ["Si", 0.6671, 0.6677, 0.5349], ["Si", 0.8323, 0.9991, 0.5341], ["Si", 0.6668, 0.1669, 0.5339], ["Si", 0.833, 0.5003, 0.5339], ["Si", 0.9995, 0.8336, 0.5344], ["Si", 0.0001, 0.3332, 0.5334], ["C", 0.1667, 0.5, 0.5202], ["C", 0.3333, 0.8333, 0.5202], ["C", 0.1667, 1.0, 0.5202], ["C", 0.3333, 0.3333, 0.5202], ["C", 0.5, 0.6667, 0.5202], ["C", 0.5, 0.1667, 0.5202], ["C", 0.6667, 0.5, 0.5202], ["C", 0.8333, 0.8333, 0.5202], ["C", 0.6667, 1.0, 0.5202], ["C", 0.8333, 0.3333, 0.5202], ["C", 0.0, 0.6667, 0.5202], ["C", 0.0, 0.1667, 0.5202], ["Si", 0.1667, 0.5, 0.4796], ["Si", 0.3333, 0.8333, 0.4796], ["Si", 0.1667, 1.0, 0.4796], ["Si", 0.3333, 0.3333, 0.4796], ["Si", 0.5, 0.6667, 0.4796], ["Si", 0.5, 0.1667, 0.4796], ["Si", 0.6667, 0.5, 0.4796], ["Si", 0.8333, 0.8333, 0.4796], ["Si", 0.6667, 1.0, 0.4796], ["Si", 0.8333, 0.3333, 0.4796], ["Si", 0.0, 0.6667, 0.4796], ["Si", 0.0, 0.1667, 0.4796], ["C", 0.1667, 0.6667, 0.466], ["C", 0.3333, 0.0, 0.466], ["C", 0.1667, 0.1667, 0.466], ["C", 0.3333, 0.5, 0.466], ["C", 0.5, 0.8333, 0.466], ["C", 0.5, 0.3333, 0.466], ["C", 0.6667, 0.6667, 0.466], ["C", 0.8333, 0.0, 0.466], ["C", 0.6667, 0.1667, 0.466], ["C", 0.8333, 0.5, 0.466], ["C", 0.0, 0.8333, 0.466], ["C", 0.0, 0.3333, 0.466], ["Si", 0.1667, 0.6667, 0.4256], ["Si", 0.3333, 0.0, 0.4256], ["Si", 0.1667, 0.1667, 0.4256], ["Si", 0.3333, 0.5, 0.4256], ["Si", 0.5, 0.8333, 0.4256], ["Si", 0.5, 0.3333, 0.4256], ["Si", 0.6667, 0.6667, 0.4256], ["Si", 0.8333, 0.0, 0.4256], ["Si", 0.6667, 0.1667, 0.4256], ["Si", 0.8333, 0.5, 0.4256], ["Si", 0.0, 0.8333, 0.4256], ["Si", 0.0, 0.3333, 0.4256], ["C", 1.0, 0.5, 0.4122], ["C", 0.1667, 0.8333, 0.4122], ["C", 0.0, 0.0, 0.4122], ["C", 0.1667, 0.3333, 0.4122], ["C", 0.3333, 0.6667, 0.4122], ["C", 0.3333, 0.1667, 0.4122], ["C", 0.5, 0.5, 0.4122], ["C", 0.6667, 0.8333, 0.4122], ["C", 0.5, 1.0, 0.4122], ["C", 0.6667, 0.3333, 0.4122], ["C", 0.8333, 0.6667, 0.4122], ["C", 0.8333, 0.1667, 0.4122], ["Si", 1.0, 0.5, 0.3716], ["Si", 0.1667, 0.8333, 0.3716], ["Si", 0.0, 0.0, 0.3716], ["Si", 0.1667, 0.3333, 0.3716], ["Si", 0.3333, 0.6667, 0.3716], ["Si", 0.3333, 0.1667, 0.3716], ["Si", 0.5, 0.5, 0.3716], ["Si", 0.6667, 0.8333, 0.3716], ["Si", 0.5, 1.0, 0.3716], ["Si", 0.6667, 0.3333, 0.3716], ["Si", 0.8333, 0.6667, 0.3716], ["Si", 0.8333, 0.1667, 0.3716], ["C", 0.1667, 0.6667, 0.3581], ["C", 0.3333, 0.0, 0.3581], ["C", 0.1667, 0.1667, 0.3581], ["C", 0.3333, 0.5, 0.3581], ["C", 0.5, 0.8333, 0.3581], ["C", 0.5, 0.3333, 0.3581], ["C", 0.6667, 0.6667, 0.3581], ["C", 0.8333, 0.0, 0.3581], ["C", 0.6667, 0.1667, 0.3581], ["C", 0.8333, 0.5, 0.3581], ["C", 0.0, 0.8333, 0.3581], ["C", 0.0, 0.3333, 0.3581], ["H", 0.1667, 0.6667, 0.3351], ["H", 0.3333, 0.0, 0.3351], ["H", 0.1667, 0.1667, 0.3351], ["H", 0.3333, 0.5, 0.3351], ["H", 0.5, 0.8333, 0.3351], ["H", 0.5, 0.3333, 0.3351], ["H", 0.6667, 0.6667, 0.3351], ["H", 0.8333, 0.0, 0.3351], ["H", 0.6667, 0.1667, 0.3351], ["H", 0.8333, 0.5, 0.3351], ["H", 0.0, 0.8333, 0.3351], ["H", 0.0, 0.3333, 0.3351], ["Si", 0.9972, 0.504, 0.0014], ["Si", 0.1643, 0.8341, 0.9996], ["Si", 0.9943, 0.9993, 0.9986], ["Si", 0.1668, 0.3395, 0.0018], ["Si", 0.3335, 0.6809, 0.9991], ["Si", 0.3309, 0.1728, 0.001], ["Si", 0.4982, 0.5048, 0.0025], ["Si", 0.6627, 0.832, 0.9992], ["Si", 0.5034, 0.0118, 0.9997], ["Si", 0.6663, 0.3381, 0.0015], ["Si", 0.8277, 0.6655, 0.0017], ["Si", 0.8388, 0.1749, 0.9995], ["C", 0.1654, 0.6704, 0.0139], ["C", 0.3312, 0.004, 0.0127], ["C", 0.1617, 0.1672, 0.0135], ["C", 0.3334, 0.5097, 0.0136], ["C", 0.5015, 0.8417, 0.0128], ["C", 0.4991, 0.3368, 0.0144], ["C", 0.6648, 0.669, 0.0146], ["C", 0.8304, 0.0019, 0.0122], ["C", 0.6708, 0.1738, 0.0136], ["C", 0.8306, 0.5024, 0.015], ["C", 0.9973, 0.8343, 0.0125], ["C", 0.0015, 0.3389, 0.0141], ["Si", 0.1669, 0.6673, 0.0541], ["Si", 0.3328, 0.0004, 0.0537], ["Si", 0.1652, 0.166, 0.054], ["Si", 0.3333, 0.5025, 0.0542], ["Si", 0.5004, 0.8348, 0.0536], ["Si", 0.5, 0.3337, 0.0546], ["Si", 0.6663, 0.6671, 0.0547], ["Si", 0.8327, 0.0004, 0.0534], ["Si", 0.6677, 0.1677, 0.0541], ["Si", 0.8327, 0.5002, 0.0548], ["Si", 0.9998, 0.8337, 0.0537], ["Si", 0.0002, 0.334, 0.0543], ["C", 0.1667, 0.5, 0.0674], ["C", 0.3333, 0.8333, 0.0674], ["C", 0.1667, 1.0, 0.0674], ["C", 0.3333, 0.3333, 0.0674], ["C", 0.5, 0.6667, 0.0674], ["C", 0.5, 0.1667, 0.0674], ["C", 0.6667, 0.5, 0.0674], ["C", 0.8333, 0.8333, 0.0674], ["C", 0.6667, 1.0, 0.0674], ["C", 0.8333, 0.3333, 0.0674], ["C", 0.0, 0.6667, 0.0674], ["C", 0.0, 0.1667, 0.0674], ["Si", 0.1667, 0.5, 0.108], ["Si", 0.3333, 0.8333, 0.108], ["Si", 0.1667, 1.0, 0.108], ["Si", 0.3333, 0.3333, 0.108], ["Si", 0.5, 0.6667, 0.108], ["Si", 0.5, 0.1667, 0.108], ["Si", 0.6667, 0.5, 0.108], ["Si", 0.8333, 0.8333, 0.108], ["Si", 0.6667, 1.0, 0.108], ["Si", 0.8333, 0.3333, 0.108], ["Si", 0.0, 0.6667, 0.108], ["Si", 0.0, 0.1667, 0.108], ["C", 0.1667, 0.6667, 0.1215], ["C", 0.3333, 0.0, 0.1215], ["C", 0.1667, 0.1667, 0.1215], ["C", 0.3333, 0.5, 0.1215], ["C", 0.5, 0.8333, 0.1215], ["C", 0.5, 0.3333, 0.1215], ["C", 0.6667, 0.6667, 0.1215], ["C", 0.8333, 0.0, 0.1215], ["C", 0.6667, 0.1667, 0.1215], ["C", 0.8333, 0.5, 0.1215], ["C", 0.0, 0.8333, 0.1215], ["C", 0.0, 0.3333, 0.1215], ["Si", 0.1667, 0.6667, 0.162], ["Si", 0.3333, 0.0, 0.162], ["Si", 0.1667, 0.1667, 0.162], ["Si", 0.3333, 0.5, 0.162], ["Si", 0.5, 0.8333, 0.162], ["Si", 0.5, 0.3333, 0.162], ["Si", 0.6667, 0.6667, 0.162], ["Si", 0.8333, 0.0, 0.162], ["Si", 0.6667, 0.1667, 0.162], ["Si", 0.8333, 0.5, 0.162], ["Si", 0.0, 0.8333, 0.162], ["Si", 0.0, 0.3333, 0.162], ["C", 1.0, 0.5, 0.1753], ["C", 0.1667, 0.8333, 0.1753], ["C", 0.0, 0.0, 0.1753], ["C", 0.1667, 0.3333, 0.1753], ["C", 0.3333, 0.6667, 0.1753], ["C", 0.3333, 0.1667, 0.1753], ["C", 0.5, 0.5, 0.1753], ["C", 0.6667, 0.8333, 0.1753], ["C", 0.5, 1.0, 0.1753], ["C", 0.6667, 0.3333, 0.1753], ["C", 0.8333, 0.6667, 0.1753], ["C", 0.8333, 0.1667, 0.1753], ["Si", 1.0, 0.5, 0.2159], ["Si", 0.1667, 0.8333, 0.2159], ["Si", 0.0, 0.0, 0.2159], ["Si", 0.1667, 0.3333, 0.2159], ["Si", 0.3333, 0.6667, 0.2159], ["Si", 0.3333, 0.1667, 0.2159], ["Si", 0.5, 0.5, 0.2159], ["Si", 0.6667, 0.8333, 0.2159], ["Si", 0.5, 1.0, 0.2159], ["Si", 0.6667, 0.3333, 0.2159], ["Si", 0.8333, 0.6667, 0.2159], ["Si", 0.8333, 0.1667, 0.2159], ["C", 0.1667, 0.6667, 0.2294], ["C", 0.3333, 0.0, 0.2294], ["C", 0.1667, 0.1667, 0.2294], ["C", 0.3333, 0.5, 0.2294], ["C", 0.5, 0.8333, 0.2294], ["C", 0.5, 0.3333, 0.2294], ["C", 0.6667, 0.6667, 0.2294], ["C", 0.8333, 0.0, 0.2294], ["C", 0.6667, 0.1667, 0.2294], ["C", 0.8333, 0.5, 0.2294], ["C", 0.0, 0.8333, 0.2294], ["C", 0.0, 0.3333, 0.2294], ["H", 0.1667, 0.6667, 0.2524], ["H", 0.3333, 0.0, 0.2524], ["H", 0.1667, 0.1667, 0.2524], ["H", 0.3333, 0.5, 0.2524], ["H", 0.5, 0.8333, 0.2524], ["H", 0.5, 0.3333, 0.2524], ["H", 0.6667, 0.6667, 0.2524], ["H", 0.8333, 0.0, 0.2524], ["H", 0.6667, 0.1667, 0.2524], ["H", 0.8333, 0.5, 0.2524], ["H", 0.0, 0.8333, 0.2524], ["H", 0.0, 0.3333, 0.2524], ["Si", 0.4993, 0.3331, 0.6345], ["O", 0.6485, 0.0534, 0.6677], ["O", 0.7282, 0.2134, 0.9222], ["O", 0.0575, 0.3289, 0.8421], ["Si", 0.9979, 0.0148, 0.7523], ["O", 0.3222, 0.0721, 0.7561], ["O", 0.1811, 0.5865, 0.8157], ["O", 0.8652, 0.1974, 0.9653], ["O", 0.3396, 0.9193, 0.9215], ["O", 0.9035, 0.5332, 0.8232], ["O", 0.4654, 0.2018, 0.9137], ["Al", 0.0107, 0.6589, 0.636], ["O", 0.3104, 0.4409, 0.7319], ["O", 0.6019, 0.6906, 0.8727], ["Si", 0.0879, 0.9761, 0.8781], ["O", 0.0613, 0.5558, 0.8696], ["Al", 0.3195, 0.9705, 0.8287], ["O", 0.4981, 0.4773, 0.6235], ["Si", 0.9955, 0.1706, 0.6364], ["O", 0.5113, 0.0433, 0.9658], ["O", 0.1577, 0.818, 0.6231], ["O", 0.6129, 0.1182, 0.7711], ["O", 0.8949, 0.5373, 0.9139], ["Al", 0.5312, 0.9725, 0.7937], ["O", 0.0872, 0.7059, 0.7733], ["Al", 0.942, 0.1404, 0.8431], ["O", 0.5069, 0.9209, 0.7252], ["O", 0.2382, 0.86, 0.7172], ["O", 0.5166, 0.0311, 0.8297], ["O", 0.3328, 0.3602, 0.92], ["Si", 0.153, 0.4972, 0.8457], ["O", 0.3531, 0.1904, 0.6229], ["Al", 0.7494, 0.6786, 0.8865], ["O", 0.9366, 0.5906, 0.7197], ["Si", 0.7383, 0.4516, 0.8346], ["Si", 0.4747, 0.2666, 0.7004], ["O", 0.5794, 0.1939, 0.7067], ["O", 0.2799, 0.6588, 0.7223], ["O", 0.752, 0.7381, 0.8054], ["Si", 0.2763, 0.1454, 0.7827], ["O", 0.0448, 0.0771, 0.8618], ["O", 0.0619, 0.9149, 0.7344], ["O", 0.5522, 0.5694, 0.767], ["Al", 0.8335, 0.5046, 0.9486], ["O", 0.1422, 0.7978, 0.8305], ["O", 0.3395, 0.678, 0.6229], ["Si", 0.4621, 0.5609, 0.8561], ["O", 0.6737, 0.2939, 0.8494], ["O", 0.8753, 0.0283, 0.8135], ["O", 0.5054, 0.3347, 0.6694], ["Si", 0.7683, 0.8929, 0.7948], ["O", 0.1641, 0.8233, 0.9645], ["Al", 0.5814, 0.1869, 0.9418], ["O", 0.3359, 0.7175, 0.9645], ["O", 0.6301, 0.4551, 0.8109], ["Si", 0.9413, 0.9661, 0.9295], ["O", 0.8009, 0.6384, 0.9661], ["Si", 0.4328, 0.4287, 0.7499], ["Si", 0.7126, 0.1964, 0.6849], ["Al", 0.9778, 0.6651, 0.8508], ["O", 0.8928, 0.0804, 0.9201], ["O", 0.6429, 0.332, 0.6227], ["O", 0.9875, 0.1733, 0.6706], ["O", 0.4546, 0.4112, 0.8665], ["Si", 0.2554, 0.7777, 0.9425], ["O", 0.8545, 0.6602, 0.625], ["Si", 0.0318, 0.5197, 0.9051], ["O", 0.2639, 0.0086, 0.8723], ["O", 0.7758, 0.5646, 0.8622], ["O", 0.4769, 0.5765, 0.8214], ["O", 0.3906, 0.8061, 0.6732], ["Al", 0.5427, 0.9106, 0.6442], ["O", 0.0596, 0.4049, 0.7106], ["Al", 0.9679, 0.4983, 0.6935], ["O", 0.6711, 0.3473, 0.9649], ["Si", 0.8749, 0.2153, 0.9299], ["O", 0.8342, 0.9143, 0.7616], ["O", 0.5275, 0.0493, 0.8812], ["O", 0.9982, 0.0278, 0.6238], ["O", 0.0061, 0.3631, 0.9155], ["O", 0.9743, 0.8022, 0.8733], ["O", 0.0886, 0.6288, 0.6688], ["Al", 0.9692, 0.2102, 0.7052], ["O", 0.4857, 0.4963, 0.9664], ["Al", 0.4809, 0.3798, 0.901], ["O", 0.339, 0.2087, 0.9663], ["O", 0.8102, 0.8017, 0.9199], ["Al", 0.6243, 0.0958, 0.7358], ["O", 0.9811, 0.9825, 0.9637], ["O", 0.6539, 0.7972, 0.9653], ["O", 0.3373, 0.8646, 0.7973], ["Si", 0.3301, 0.3487, 0.9531], ["O", 0.1892, 0.3462, 0.967], ["Si", 0.3912, 0.0401, 0.8968], ["O", 0.3061, 0.1321, 0.7022], ["O", 0.0322, 0.1416, 0.7308], ["Al", 0.2508, 0.632, 0.6549], ["Al", 0.6711, 0.6679, 0.9445], ["O", 0.7877, 0.1657, 0.7147], ["O", 0.6368, 0.5372, 0.9164], ["Si", 0.6396, 0.1292, 0.8544], ["Si", 0.2399, 0.5013, 0.7094], ["O", 0.645, 0.8497, 0.6252], ["O", 0.4822, 0.9956, 0.6217], ["O", 0.0879, 0.9975, 0.9129], ["O", 0.3522, 0.3143, 0.7755], ["O", 0.5103, 0.3755, 0.7268], ["Si", 0.368, 0.8167, 0.7075], ["O", 0.9762, 0.5057, 0.9673], ["O", 0.8549, 0.1727, 0.6225], ["O", 0.7796, 0.1174, 0.8584], ["O", 0.1415, 0.3134, 0.6234], ["O", 0.82, 0.3585, 0.6763], ["Si", 0.1759, 0.7214, 0.8016], ["Si", 0.2401, 0.0097, 0.7262], ["O", 0.6071, 0.8658, 0.7931], ["O", 0.1024, 0.0713, 0.7799], ["O", 0.2806, 0.5142, 0.6765], ["O", 0.173, 0.6475, 0.9204], ["Si", 0.6021, 0.5853, 0.8006], ["Al", 0.0587, 0.732, 0.7383], ["O", 0.3067, 0.5558, 0.8625], ["O", 0.0115, 0.5079, 0.6211], ["O", 0.3141, 0.1129, 0.8136]]}, "structure_after_r2scan": {"lattice_angstrom": [[9.228, 5.328, 0.0], [-9.228, 5.328, 0.0], [0.0, 0.0, 46.643]], "sites_fractional": [["Si", 0.0013, 0.4969, 0.5859], ["Si", 0.167, 0.832, 0.5881], ["Si", 0.9985, 0.9997, 0.5876], ["Si", 0.164, 0.3303, 0.5874], ["Si", 0.333, 0.6676, 0.5873], ["Si", 0.3336, 0.1666, 0.5869], ["Si", 0.5001, 0.4975, 0.5881], ["Si", 0.6624, 0.8337, 0.5895], ["Si", 0.496, 0.9975, 0.5874], ["Si", 0.6657, 0.3322, 0.5869], ["Si", 0.8361, 0.6645, 0.5899], ["Si", 0.8343, 0.1655, 0.5869], ["C", 0.1675, 0.6665, 0.5732], ["C", 0.3312, 0.9996, 0.5742], ["C", 0.1666, 0.1655, 0.574], ["C", 0.3328, 0.4985, 0.5754], ["C", 0.4985, 0.8322, 0.5736], ["C", 0.4998, 0.333, 0.573], ["C", 0.6676, 0.6668, 0.5767], ["C", 0.8307, 0.9969, 0.5742], ["C", 0.6665, 0.1655, 0.5748], ["C", 0.8326, 0.4982, 0.5741], ["C", 0.9993, 0.8332, 0.5751], ["C", 0.0, 0.3312, 0.573], ["Si", 0.1673, 0.6671, 0.5335], ["Si", 0.3324, 0.9995, 0.5338], ["Si", 0.1667, 0.1663, 0.5337], ["Si", 0.3331, 0.4995, 0.5341], ["Si", 0.4998, 0.8331, 0.5337], ["Si", 0.5, 0.3334, 0.5333], ["Si", 0.6673, 0.667, 0.5348], ["Si", 0.8323, 0.9988, 0.5339], ["Si", 0.6669, 0.1664, 0.5339], ["Si", 0.8328, 0.4998, 0.5338], ["Si", 0.9996, 0.8333, 0.5343], ["Si", 0.0, 0.3329, 0.5332], ["C", 0.1667, 0.5, 0.5202], ["C", 0.3333, 0.8333, 0.5202], ["C", 0.1667, 1.0, 0.5202], ["C", 0.3333, 0.3333, 0.5202], ["C", 0.5, 0.6667, 0.5202], ["C", 0.5, 0.1667, 0.5202], ["C", 0.6667, 0.5, 0.5202], ["C", 0.8333, 0.8333, 0.5202], ["C", 0.6667, 1.0, 0.5202], ["C", 0.8333, 0.3333, 0.5202], ["C", 0.0, 0.6667, 0.5202], ["C", 0.0, 0.1667, 0.5202], ["Si", 0.1667, 0.5, 0.4796], ["Si", 0.3333, 0.8333, 0.4796], ["Si", 0.1667, 1.0, 0.4796], ["Si", 0.3333, 0.3333, 0.4796], ["Si", 0.5, 0.6667, 0.4796], ["Si", 0.5, 0.1667, 0.4796], ["Si", 0.6667, 0.5, 0.4796], ["Si", 0.8333, 0.8333, 0.4796], ["Si", 0.6667, 1.0, 0.4796], ["Si", 0.8333, 0.3333, 0.4796], ["Si", 0.0, 0.6667, 0.4796], ["Si", 0.0, 0.1667, 0.4796], ["C", 0.1667, 0.6667, 0.466], ["C", 0.3333, 0.0, 0.466], ["C", 0.1667, 0.1667, 0.466], ["C", 0.3333, 0.5, 0.466], ["C", 0.5, 0.8333, 0.466], ["C", 0.5, 0.3333, 0.466], ["C", 0.6667, 0.6667, 0.466], ["C", 0.8333, 0.0, 0.466], ["C", 0.6667, 0.1667, 0.466], ["C", 0.8333, 0.5, 0.466], ["C", 0.0, 0.8333, 0.466], ["C", 0.0, 0.3333, 0.466], ["Si", 0.1667, 0.6667, 0.4256], ["Si", 0.3333, 0.0, 0.4256], ["Si", 0.1667, 0.1667, 0.4256], ["Si", 0.3333, 0.5, 0.4256], ["Si", 0.5, 0.8333, 0.4256], ["Si", 0.5, 0.3333, 0.4256], ["Si", 0.6667, 0.6667, 0.4256], ["Si", 0.8333, 0.0, 0.4256], ["Si", 0.6667, 0.1667, 0.4256], ["Si", 0.8333, 0.5, 0.4256], ["Si", 0.0, 0.8333, 0.4256], ["Si", 0.0, 0.3333, 0.4256], ["C", 1.0, 0.5, 0.4122], ["C", 0.1667, 0.8333, 0.4122], ["C", 0.0, 0.0, 0.4122], ["C", 0.1667, 0.3333, 0.4122], ["C", 0.3333, 0.6667, 0.4122], ["C", 0.3333, 0.1667, 0.4122], ["C", 0.5, 0.5, 0.4122], ["C", 0.6667, 0.8333, 0.4122], ["C", 0.5, 1.0, 0.4122], ["C", 0.6667, 0.3333, 0.4122], ["C", 0.8333, 0.6667, 0.4122], ["C", 0.8333, 0.1667, 0.4122], ["Si", 1.0, 0.5, 0.3716], ["Si", 0.1667, 0.8333, 0.3716], ["Si", 0.0, 0.0, 0.3716], ["Si", 0.1667, 0.3333, 0.3716], ["Si", 0.3333, 0.6667, 0.3716], ["Si", 0.3333, 0.1667, 0.3716], ["Si", 0.5, 0.5, 0.3716], ["Si", 0.6667, 0.8333, 0.3716], ["Si", 0.5, 1.0, 0.3716], ["Si", 0.6667, 0.3333, 0.3716], ["Si", 0.8333, 0.6667, 0.3716], ["Si", 0.8333, 0.1667, 0.3716], ["C", 0.1667, 0.6667, 0.3581], ["C", 0.3333, 0.0, 0.3581], ["C", 0.1667, 0.1667, 0.3581], ["C", 0.3333, 0.5, 0.3581], ["C", 0.5, 0.8333, 0.3581], ["C", 0.5, 0.3333, 0.3581], ["C", 0.6667, 0.6667, 0.3581], ["C", 0.8333, 0.0, 0.3581], ["C", 0.6667, 0.1667, 0.3581], ["C", 0.8333, 0.5, 0.3581], ["C", 0.0, 0.8333, 0.3581], ["C", 0.0, 0.3333, 0.3581], ["H", 0.1667, 0.6667, 0.3351], ["H", 0.3333, 0.0, 0.3351], ["H", 0.1667, 0.1667, 0.3351], ["H", 0.3333, 0.5, 0.3351], ["H", 0.5, 0.8333, 0.3351], ["H", 0.5, 0.3333, 0.3351], ["H", 0.6667, 0.6667, 0.3351], ["H", 0.8333, 0.0, 0.3351], ["H", 0.6667, 0.1667, 0.3351], ["H", 0.8333, 0.5, 0.3351], ["H", 0.0, 0.8333, 0.3351], ["H", 0.0, 0.3333, 0.3351], ["Si", 0.9982, 0.501, 0.0008], ["Si", 0.1659, 0.8311, 0.9992], ["Si", 0.9955, 0.9961, 0.9985], ["Si", 0.1679, 0.3365, 0.0011], ["Si", 0.3343, 0.6759, 0.9992], ["Si", 0.3319, 0.1699, 0.0006], ["Si", 0.4995, 0.5023, 0.0022], ["Si", 0.6639, 0.8288, 0.9985], ["Si", 0.504, 0.0073, 0.9995], ["Si", 0.6673, 0.3345, 0.0011], ["Si", 0.8294, 0.6628, 0.0014], ["Si", 0.8395, 0.1706, 0.9994], ["C", 0.1661, 0.6673, 0.0137], ["C", 0.3322, 0.0015, 0.0123], ["C", 0.1625, 0.1646, 0.0131], ["C", 0.3342, 0.5062, 0.0134], ["C", 0.5024, 0.8382, 0.0125], ["C", 0.5003, 0.3345, 0.014], ["C", 0.6661, 0.6665, 0.0143], ["C", 0.8313, 0.9987, 0.012], ["C", 0.6715, 0.1704, 0.0133], ["C", 0.8315, 0.4995, 0.0146], ["C", 0.9988, 0.8317, 0.0122], ["C", 0.0024, 0.3361, 0.0136], ["Si", 0.1667, 0.6666, 0.054], ["Si", 0.3328, 1.0, 0.0536], ["Si", 0.1651, 0.1654, 0.0538], ["Si", 0.3333, 0.5018, 0.0541], ["Si", 0.5007, 0.8343, 0.0535], ["Si", 0.5004, 0.3334, 0.0544], ["Si", 0.6664, 0.6666, 0.0545], ["Si", 0.8326, 0.9996, 0.0533], ["Si", 0.6679, 0.1672, 0.0539], ["Si", 0.8327, 0.4996, 0.0546], ["Si", 1.0, 0.833, 0.0536], ["Si", 0.0005, 0.3338, 0.0541], ["C", 0.1667, 0.5, 0.0674], ["C", 0.3333, 0.8333, 0.0674], ["C", 0.1667, 1.0, 0.0674], ["C", 0.3333, 0.3333, 0.0674], ["C", 0.5, 0.6667, 0.0674], ["C", 0.5, 0.1667, 0.0674], ["C", 0.6667, 0.5, 0.0674], ["C", 0.8333, 0.8333, 0.0674], ["C", 0.6667, 1.0, 0.0674], ["C", 0.8333, 0.3333, 0.0674], ["C", 0.0, 0.6667, 0.0674], ["C", 0.0, 0.1667, 0.0674], ["Si", 0.1667, 0.5, 0.108], ["Si", 0.3333, 0.8333, 0.108], ["Si", 0.1667, 1.0, 0.108], ["Si", 0.3333, 0.3333, 0.108], ["Si", 0.5, 0.6667, 0.108], ["Si", 0.5, 0.1667, 0.108], ["Si", 0.6667, 0.5, 0.108], ["Si", 0.8333, 0.8333, 0.108], ["Si", 0.6667, 1.0, 0.108], ["Si", 0.8333, 0.3333, 0.108], ["Si", 0.0, 0.6667, 0.108], ["Si", 0.0, 0.1667, 0.108], ["C", 0.1667, 0.6667, 0.1215], ["C", 0.3333, 0.0, 0.1215], ["C", 0.1667, 0.1667, 0.1215], ["C", 0.3333, 0.5, 0.1215], ["C", 0.5, 0.8333, 0.1215], ["C", 0.5, 0.3333, 0.1215], ["C", 0.6667, 0.6667, 0.1215], ["C", 0.8333, 0.0, 0.1215], ["C", 0.6667, 0.1667, 0.1215], ["C", 0.8333, 0.5, 0.1215], ["C", 0.0, 0.8333, 0.1215], ["C", 0.0, 0.3333, 0.1215], ["Si", 0.1667, 0.6667, 0.162], ["Si", 0.3333, 0.0, 0.162], ["Si", 0.1667, 0.1667, 0.162], ["Si", 0.3333, 0.5, 0.162], ["Si", 0.5, 0.8333, 0.162], ["Si", 0.5, 0.3333, 0.162], ["Si", 0.6667, 0.6667, 0.162], ["Si", 0.8333, 0.0, 0.162], ["Si", 0.6667, 0.1667, 0.162], ["Si", 0.8333, 0.5, 0.162], ["Si", 0.0, 0.8333, 0.162], ["Si", 0.0, 0.3333, 0.162], ["C", 1.0, 0.5, 0.1753], ["C", 0.1667, 0.8333, 0.1753], ["C", 0.0, 0.0, 0.1753], ["C", 0.1667, 0.3333, 0.1753], ["C", 0.3333, 0.6667, 0.1753], ["C", 0.3333, 0.1667, 0.1753], ["C", 0.5, 0.5, 0.1753], ["C", 0.6667, 0.8333, 0.1753], ["C", 0.5, 1.0, 0.1753], ["C", 0.6667, 0.3333, 0.1753], ["C", 0.8333, 0.6667, 0.1753], ["C", 0.8333, 0.1667, 0.1753], ["Si", 1.0, 0.5, 0.2159], ["Si", 0.1667, 0.8333, 0.2159], ["Si", 0.0, 0.0, 0.2159], ["Si", 0.1667, 0.3333, 0.2159], ["Si", 0.3333, 0.6667, 0.2159], ["Si", 0.3333, 0.1667, 0.2159], ["Si", 0.5, 0.5, 0.2159], ["Si", 0.6667, 0.8333, 0.2159], ["Si", 0.5, 1.0, 0.2159], ["Si", 0.6667, 0.3333, 0.2159], ["Si", 0.8333, 0.6667, 0.2159], ["Si", 0.8333, 0.1667, 0.2159], ["C", 0.1667, 0.6667, 0.2294], ["C", 0.3333, 0.0, 0.2294], ["C", 0.1667, 0.1667, 0.2294], ["C", 0.3333, 0.5, 0.2294], ["C", 0.5, 0.8333, 0.2294], ["C", 0.5, 0.3333, 0.2294], ["C", 0.6667, 0.6667, 0.2294], ["C", 0.8333, 0.0, 0.2294], ["C", 0.6667, 0.1667, 0.2294], ["C", 0.8333, 0.5, 0.2294], ["C", 0.0, 0.8333, 0.2294], ["C", 0.0, 0.3333, 0.2294], ["H", 0.1667, 0.6667, 0.2524], ["H", 0.3333, 0.0, 0.2524], ["H", 0.1667, 0.1667, 0.2524], ["H", 0.3333, 0.5, 0.2524], ["H", 0.5, 0.8333, 0.2524], ["H", 0.5, 0.3333, 0.2524], ["H", 0.6667, 0.6667, 0.2524], ["H", 0.8333, 0.0, 0.2524], ["H", 0.6667, 0.1667, 0.2524], ["H", 0.8333, 0.5, 0.2524], ["H", 0.0, 0.8333, 0.2524], ["H", 0.0, 0.3333, 0.2524], ["Si", 0.499, 0.3276, 0.6344], ["O", 0.6516, 0.0367, 0.667], ["O", 0.7295, 0.1974, 0.921], ["O", 0.0613, 0.307, 0.8421], ["Si", 0.0026, 0.9935, 0.7515], ["O", 0.3273, 0.05, 0.7563], ["O", 0.1877, 0.564, 0.8164], ["O", 0.8654, 0.1873, 0.9649], ["O", 0.346, 0.9062, 0.9214], ["O", 0.9122, 0.5151, 0.8235], ["O", 0.4715, 0.1895, 0.9133], ["Al", 0.0137, 0.6542, 0.6359], ["O", 0.318, 0.4198, 0.7305], ["O", 0.6101, 0.6712, 0.8722], ["Si", 0.092, 0.9571, 0.8784], ["O", 0.0683, 0.5362, 0.8701], ["Al", 0.3269, 0.9492, 0.8282], ["O", 0.4984, 0.4724, 0.6235], ["Si", 0.9973, 0.1658, 0.6356], ["O", 0.5133, 0.0343, 0.9653], ["O", 0.1579, 0.814, 0.6228], ["O", 0.6205, 0.0989, 0.7708], ["O", 0.8968, 0.5231, 0.9133], ["Al", 0.5378, 0.9523, 0.7931], ["O", 0.0955, 0.6825, 0.7734], ["Al", 0.9449, 0.1183, 0.8429], ["O", 0.5142, 0.906, 0.7249], ["O", 0.2433, 0.839, 0.7172], ["O", 0.5229, 0.0124, 0.829], ["O", 0.3403, 0.3541, 0.9194], ["Si", 0.1585, 0.4749, 0.8466], ["O", 0.3534, 0.187, 0.6223], ["Al", 0.7576, 0.6606, 0.8871], ["O", 0.943, 0.5724, 0.7195], ["Si", 0.7462, 0.4338, 0.8344], ["Si", 0.4791, 0.248, 0.7], ["O", 0.5855, 0.1773, 0.7057], ["O", 0.291, 0.6413, 0.7223], ["O", 0.7592, 0.7196, 0.8045], ["Si", 0.2802, 0.1241, 0.7825], ["O", 0.0469, 0.0508, 0.86], ["O", 0.0674, 0.8928, 0.7346], ["O", 0.5575, 0.5487, 0.7668], ["Al", 0.8343, 0.5, 0.9482], ["O", 0.1504, 0.7771, 0.8308], ["O", 0.3416, 0.6755, 0.6225], ["Si", 0.4704, 0.5401, 0.8561], ["O", 0.6809, 0.2746, 0.8484], ["O", 0.8795, 0.0123, 0.8123], ["O", 0.5042, 0.3209, 0.6696], ["Si", 0.7736, 0.8738, 0.7941], ["O", 0.167, 0.8173, 0.9639], ["Al", 0.5887, 0.1779, 0.9419], ["O", 0.3365, 0.706, 0.9643], ["O", 0.6414, 0.4375, 0.8099], ["Si", 0.9429, 0.9546, 0.9296], ["O", 0.803, 0.6335, 0.9657], ["Si", 0.4379, 0.408, 0.7496], ["Si", 0.7193, 0.1794, 0.6842], ["Al", 0.9857, 0.6452, 0.8514], ["O", 0.8957, 0.069, 0.9192], ["O", 0.6428, 0.3289, 0.6222], ["O", 0.9904, 0.1652, 0.6699], ["O", 0.4651, 0.391, 0.8664], ["Si", 0.2577, 0.7678, 0.9429], ["O", 0.8586, 0.6574, 0.6245], ["Si", 0.0357, 0.5063, 0.9058], ["O", 0.267, 0.993, 0.873], ["O", 0.7826, 0.5474, 0.8618], ["O", 0.4847, 0.555, 0.8214], ["O", 0.3945, 0.7911, 0.6732], ["Al", 0.541, 0.8972, 0.6431], ["O", 0.0672, 0.3889, 0.7103], ["Al", 0.9741, 0.482, 0.6929], ["O", 0.674, 0.3403, 0.9641], ["Si", 0.8765, 0.2021, 0.9299], ["O", 0.8388, 0.8943, 0.7609], ["O", 0.5282, 0.0329, 0.8804], ["O", 0.9999, 0.0241, 0.6228], ["O", 0.0097, 0.3496, 0.9157], ["O", 0.9818, 0.782, 0.874], ["O", 0.0931, 0.6155, 0.6684], ["Al", 0.9756, 0.1944, 0.705], ["O", 0.4887, 0.4947, 0.9656], ["Al", 0.4876, 0.3661, 0.9016], ["O", 0.3409, 0.2052, 0.9657], ["O", 0.8133, 0.7902, 0.9194], ["Al", 0.6323, 0.0805, 0.7354], ["O", 0.9841, 0.9768, 0.9634], ["O", 0.6572, 0.7937, 0.9644], ["O", 0.3436, 0.8421, 0.7972], ["Si", 0.3336, 0.3454, 0.9527], ["O", 0.1929, 0.3444, 0.9661], ["Si", 0.3958, 0.0268, 0.897], ["O", 0.3117, 0.1108, 0.7024], ["O", 0.0362, 0.1158, 0.7289], ["Al", 0.2547, 0.6183, 0.6545], ["Al", 0.6711, 0.6595, 0.9447], ["O", 0.7937, 0.1485, 0.7141], ["O", 0.6449, 0.5243, 0.917], ["Si", 0.6435, 0.1096, 0.8541], ["Si", 0.2474, 0.4841, 0.7088], ["O", 0.6456, 0.841, 0.6241], ["O", 0.4845, 0.9894, 0.6216], ["O", 0.0887, 0.9841, 0.9127], ["O", 0.3555, 0.2926, 0.775], ["O", 0.5167, 0.3548, 0.7269], ["Si", 0.3756, 0.7993, 0.7075], ["O", 0.9773, 0.5016, 0.9666], ["O", 0.857, 0.1685, 0.6219], ["O", 0.7814, 0.0938, 0.8576], ["O", 0.1416, 0.3102, 0.6228], ["O", 0.8273, 0.3415, 0.6757], ["Si", 0.1826, 0.6987, 0.802], ["Si", 0.2457, 0.9885, 0.7264], ["O", 0.6114, 0.8437, 0.7922], ["O", 0.1071, 0.0524, 0.779], ["O", 0.2859, 0.5001, 0.6758], ["O", 0.1754, 0.6405, 0.9199], ["Si", 0.6097, 0.566, 0.8003], ["Al", 0.0651, 0.7108, 0.7386], ["O", 0.3136, 0.5318, 0.8625], ["O", 0.0113, 0.5039, 0.6204], ["O", 0.3168, 0.0892, 0.8133]]}, "definitions": "The barrier for holes is the channel's valence edge less the insulator's, and that for electrons is the insulator's conduction edge less the channel's. By our own rule, the glass's valence edge passes over one filled level for every 20 anions, which in oxides usually puts it 0.2 to 0.7 eV under the highest, and with nitrogen can put it further. Its conduction edge passes over up to as many empty levels that are spread over fewer than ten atoms.", "run_times": ["r²SCAN and HSE06 on the channel's crystal (8 atoms): 8 s on 16 vCPUs (Intel Xeon).", "melt, quench and vibrations of the glass with PET-MAD, 6 runs (112 atoms): 2,626 to 3,510 s each on 4 vCPUs (AMD EPYC).", "r²SCAN relaxation of the glass in the DFT code, 6 runs (112 atoms): 91 to 248 s each on 16 vCPUs (AMD EPYC, Intel Xeon).", "levels of the glass in the DFT code, once with HSE06 and twice with dielectric-dependent PBE0, 6 runs (112 atoms): 170 to 353 s each on 16 vCPUs (AMD EPYC, Intel Xeon).", "melt and quench of the insulator on the channel with PET-MAD, 10 runs (292 atoms): 767 to 2,076 s each on 16 vCPUs (AMD EPYC, Intel Xeon).", "r²SCAN relaxation of the stack in the DFT code, 10 runs (388 atoms): 152 to 309 s each on 16 vCPUs (AMD EPYC)."]}